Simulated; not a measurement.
{"formula": "Y6SbP4", "space_group": "Cmcm", "property": "magnetic moments under pressure", "method": {"name": "r²SCAN, from cells of slightly less and more volume with the shape and atoms relaxed, at 0 K", "program": "dft", "known_error": "In our tests of r²SCAN on three strongly magnetic metals, the net moment's fall with pressure was within 12% of the measured one in two of them, but three times too small in YFe₂, and in 29 crystals whose d ln m/d ln V was 1 or more, another meta-GGA found no magnetic order in half, and typically differed by a factor of two in the rest."}, "notes": ["The values leave out spin–orbit coupling."], "caution": "The crystal's structure or ground state is in some doubt; see the notes after the results.", "values": {"log_moment_slope_with_log_volume": -0.05, "hydrostatic_bulk_modulus_GPa": 78.3}, "structure": {"cell": {"a": 4.064, "b": 13.244, "c": 20.356}, "sites": [["Y", "4a", 0, 0, 0], ["Y", "4c", 0, 0.1657, 0.25], ["Y", "8f", 0, 0.2723, 0.581], ["Y", "8f", 0, 0.4613, 0.1588], ["Sb", "4c", 0, 0.8381, 0.25], ["P", "8f", 0, 0.0936, 0.1248], ["P", "8f", 0, 0.3629, 0.0421]], "relaxed_in": "r²SCAN", "starting_structure": "a calculated one from the Alexandria database"}, "ground_state": {"method": "r²SCAN", "program": "dft", "energy_above_hull_meV_per_atom": 0, "magnetic_order": "antiferromagnetic"}, "notes_on_the_results": {"notes": ["With 2% less and more volume (steps of 0.02 in ln V), and the shape and atoms relaxed, in the same magnetic order, the pressure changes by +1.63 and −1.50 GPa, which is a bulk modulus of 78.3 GPa. Each 1% of volume changes a by 0.30%, b by 0.34% and c by 0.36%.", "The integral of the spin density's size, which is 0.08 μB per atom, changes by +0.08% when squeezed and by −0.14% when stretched, so d ln m/d ln V is −0.05.", "The remaining notes are on the crystal's structure and ground state.", "DFT often gives a metal weak moments that the real one lacks, so this one's may not be real."]}, "run_times": {"this_property": ["r²SCAN relaxation in a fixed cell, 6 runs (44 atoms, 84 k-points, spin-polarised): from 4.5 min (3 steps) to 8.5 min (4 steps) on 16 vCPUs (Intel Xeon), summing to 35 min."]}}